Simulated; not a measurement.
{"formula": "V12ZnAl3", "space_group": "Pmmm", "property": "electric field gradients and quadrupole couplings", "method": {"name": "r²SCAN", "program": "dft", "known_error": "In our tests on 74 crystals, none a known magnet or with a U, 83 quadrupole couplings lay typically 10% from the measured ones, but small ones can be far off, and in four salts with nearly degenerate d orbitals Fe's Mössbauer splittings were mostly 1.6 to 3 times too large."}, "notes": ["The gradients are for atoms at rest. Vzz is the tensor's principal value of largest size. A coupling is the size of eQVzz/h, for the isotope's tabulated quadrupole moment Q (Stone, IAEA, INDC(NDS)-0833, 2021). A site's number counts its element's sites in the structure's order.", "The gradients are those of the magnetic state, whose order, uneven filling of the orbitals or slight distortion can give a site a gradient or an asymmetry that the structure's symmetry forbids. Where it makes a site's atoms differ, the largest is given. An NQR line leaves out the hyperfine field of that order, which would split it.", "The remaining notes are on the crystal's structure and ground state.", "r²SCAN can give a metal moments that are too large, or that the real one lacks, and can choose the wrong order."], "caution": "Some of these results are doubtful; see the notes after them.", "values": {"sites": {"V1": {"Vzz_1e21_V_per_m2": 3.54, "asymmetry": 0.32, "isotope": "51V", "quadrupole_coupling_size_MHz": 4.46, "highest_NQR_line_MHz": 0.945}, "V2": {"Vzz_1e21_V_per_m2": 4.31, "asymmetry": 0.18, "isotope": "51V", "quadrupole_coupling_size_MHz": 5.42, "highest_NQR_line_MHz": 1.16}, "V3": {"Vzz_1e21_V_per_m2": 3.74, "asymmetry": 0.25, "isotope": "51V", "quadrupole_coupling_size_MHz": 4.7, "highest_NQR_line_MHz": 1.0}, "V4": {"Vzz_1e21_V_per_m2": 3.43, "asymmetry": 0.07, "isotope": "51V", "quadrupole_coupling_size_MHz": 4.31, "highest_NQR_line_MHz": 0.924}, "V5": {"Vzz_1e21_V_per_m2": 3.64, "asymmetry": 0.21, "isotope": "51V", "quadrupole_coupling_size_MHz": 4.58, "highest_NQR_line_MHz": 0.977}, "Zn": {"Vzz_1e21_V_per_m2": -0.14, "asymmetry": 0.03, "isotope": "67Zn", "quadrupole_coupling_size_MHz": 0.423, "highest_NQR_line_MHz": 0.127}, "Al1": {"Vzz_1e21_V_per_m2": 0.12, "asymmetry": 0.35, "Vzz_axis": "along a", "isotope": "27Al", "quadrupole_coupling_size_MHz": 0.417, "highest_NQR_line_MHz": 0.122}, "Al2": {"Vzz_1e21_V_per_m2": 0.05, "asymmetry": 0.28, "Vzz_axis": "along c", "isotope": "27Al", "quadrupole_coupling_size_MHz": 0.19, "highest_NQR_line_MHz": 0.056}}}, "structure": {"cell": {"a": 4.771, "b": 4.779, "c": 9.567}, "sites": [["V", "2i", 0.2492, 0, 0], ["V", "2j", 0.2495, 0, 0.5], ["V", "2r", 0, 0.5, 0.1234], ["V", "2r", 0, 0.5, 0.3712], ["V", "4v", 0.5, 0.2497, 0.2504], ["Zn", "1f", 0.5, 0.5, 0], ["Al", "1h", 0.5, 0.5, 0.5], ["Al", "2q", 0, 0, 0.2506]], "relaxed_in": "r²SCAN", "starting_structure": "a calculated one from the Alexandria database"}, "ground_state": {"method": "r²SCAN", "program": "dft", "energy_above_hull_meV_per_atom": 92, "magnetic_order": "ferromagnetic"}, "notes_on_the_results": {"notes": ["By Löwdin's projections, Al1's p orbital along the axis of Vzz holds 0.94 electrons, and the two across it 0.94 each on average; Al2's p orbital along the axis of Vzz holds 0.94 electrons, and the two across it 0.94 each on average. These counts move charge from anions to cations, so they compare only between sites with like neighbours, and to about 0.03 electron. In our tests an imbalance of under 0.2 electron followed the gradient poorly.", "At V1, V2, V3, V4, V5 and Zn, a coarser mesh of k-points may change the gradient by up to a quarter, or by 0.04 × 10²¹ V/m² where it is small."]}, "run_times": {"this_property": ["r²SCAN single point with electric field gradients, 2 runs (16 atoms, spin-polarised): 57 s (448 k-points) and 92 s (900 k-points) on 16 vCPUs (AMD EPYC).", "r²SCAN single point (16 atoms, 448 k-points, spin-polarised): 68 s on 16 vCPUs (AMD EPYC).", "Together these used 58 vCPU-minutes."]}}